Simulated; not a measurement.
{"formula": "C9H7FN2O", "space_group": "P2_12_12_1", "property": "spin–orbit splittings at the band edges", "method": {"name": "r²SCAN with spin–orbit coupling", "program": "dft", "known_error": "In our tests on 11 semiconductors with no atom heavier than tellurium, r²SCAN's split-off energies were typically 5% under the measured ones (in Carrier and Wei, arXiv:cond-mat/0403409), while its gaps are usually too narrow, and its spin splittings have had only one test against measurement (Sakano et al., arXiv:1205.3005)."}, "notes": ["The bands, and so the gap, were made self-consistent with spin–orbit coupling, with no atom moved.", "Coordinates of k are in the reciprocal axes of the conventional cell.", "The remaining notes are on the crystal's structure and ground state.", "In a crystal of molecules, the gap in r²SCAN+rVV10 was typically 35 to 45% narrower than by G₀W₀ in our tests."], "structure": {"cell": {"a": 3.658, "b": 10.49, "c": 19.12}, "sites": [["C", "4a", -0.0408, 0.0739, 0.1071], ["C", "4a", 0.0166, 0.4834, 0.0628], ["C", "4a", 0.0759, 0.6929, 0.4227], ["C", "4a", 0.0627, 0.6142, 0.0572], ["C", "4a", 0.0836, 0.2776, 0.1258], ["C", "4a", 0.1305, 0.4152, 0.1218], ["C", "4a", 0.1667, 0.3847, 0.6732], ["C", "4a", 0.2207, 0.6764, 0.1133], ["C", "4a", 0.2066, 0.5164, 0.6772], ["H", "4a", 0.0263, 0.1662, 0.4886], ["H", "4a", 0.1239, 0.4809, 0.4107], ["H", "4a", 0.115, 0.9329, 0.4797], ["H", "4a", 0.043, 0.3328, 0.716], ["H", "4a", 0.127, 0.6679, 0.7299], ["H", "4a", 0.2049, 0.7152, 0.4718], ["H", "4a", 0.2175, 0.0218, 0.2027], ["O", "4a", 0.0831, 0.5747, 0.7357], ["N", "4a", 0.1278, 0.0899, 0.169], ["N", "4a", 0.2067, 0.2127, 0.1815], ["F", "4a", 0.2711, 0.8046, 0.1096]], "relaxed_in": "r²SCAN+rVV10", "starting_structure": "a measured one from the Crystallography Open Database"}, "values": {"r²SCAN_gap_without_the_coupling_eV": 3.42, "r²SCAN_gap_with_the_coupling_eV": 3.42, "valence_top_at": "Γ", "conduction_bottom_at": "zone-boundary point k = (0.5, 0, 0)", "valence_spin_splitting_meV": 0, "conduction_spin_splitting_meV": 0}, "ground_state": {"method": "r²SCAN+rVV10", "program": "dft", "energy_above_hull_meV_per_atom": 292, "magnetic_order": "none"}, "notes_on_the_results": {"notes": ["Without the coupling, neither edge is a threefold level that lies clear of the other bands, so no split-off energy is given.", "Spins at the valence edge: the band's two branches lie within 1 meV of each other. At Γ the level is fourfold, or nearly, so no one linear coefficient describes it.", "Spins at the conduction edge: the band's two branches lie within 1 meV of each other. At the zone-boundary point k = (0.5, 0, 0) the level is fourfold, or nearly, so no one linear coefficient describes it.", "The remaining notes are on the crystal's structure and ground state.", "Its volume ends 7% smaller than in the measured structure from which it began. The calculation leaves out thermal and zero-point expansion."]}, "run_times": {"this_property": ["r²SCAN single point, 2 runs (80 atoms): 14 s (16 k-points) and 34 s (60 k-points) on 16 vCPUs (Intel Xeon).", "r²SCAN single point with band energies, 2 runs (80 atoms, 16 k-points): 30 s (bands at 18 k-points) and 52 s (bands at 46 k-points) on 16 vCPUs (Intel Xeon).", "r²SCAN+SOC single point with band energies (80 atoms, 16 k-points, with a search for the band edges over many further k-points): 6.3 min on 16 vCPUs (Intel Xeon).", "Together these used 2.2 vCPU-hours."]}}